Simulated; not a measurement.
{"formula": "Na3UGe2Te6", "space_group": "C2/m", "property": "band gap", "method": {"name": "HSE06, without phonons or spin–orbit coupling", "program": "dft", "known_error": "We have no test on such magnets, and in our tests on four magnetic dioxides of actinides HSE06 missed the measured gap by 0.3 eV on average."}, "notes": ["Whether the gap is direct is judged in the zone of the magnetic cell, which is twice as large as the crystal's primitive cell and folds its bands.", "Spin–orbit coupling, which is left out, splits a partly filled f shell, and may change this gap markedly.", "The remaining notes are on the crystal's structure and ground state.", "A partly filled 5f shell has several states in r²SCAN, and a calculation can end in one that is up to 0.1 eV per atom above the lowest, with another gap and another ranking of the magnetic orders.", "The ground state's moments on uranium are the spins alone, without the orbital moments that spin–orbit coupling brings. The real moments on uranium, and their order, may be quite different, or they may vanish.", "r²SCAN+rVV10 can choose the wrong magnetic order, or give one to a crystal that really has none."], "caution": "The crystal's structure or ground state is in some doubt; see the notes after the results.", "values": {"band_gap_eV": 0.9, "gap_type": "indirect", "least_direct_gap_eV": 1.0, "band_gap_with_spin_orbit_eV": null}, "structure": {"cell": {"a": 7.547, "b": 13.076, "c": 7.686, "beta": 109.07}, "sites": [["Na", "2a", 0, 0, 0], ["Na", "4g", 0, 0.3318, 0], ["U", "2d", 0, 0.5, 0.5], ["Ge", "4h", 0, 0.1663, 0.5], ["Te", "4i", 0.2421, 0, 0.7241], ["Te", "8j", 0.241, 0.3337, 0.7243]], "relaxed_in": "r²SCAN+rVV10", "starting_structure": "a calculated one from the Alexandria database"}, "ground_state": {"method": "r²SCAN+rVV10", "program": "dft", "energy_above_hull_meV_per_atom": 47, "band_gap_eV": 0.6, "band_gap_with_spin_orbit_eV": 0.58, "magnetic_order": "antiferromagnetic"}, "notes_on_the_results": {"notes": ["HSE06 with spin–orbit coupling isn't set up here for magnets. The change that the coupling makes in r²SCAN+rVV10 would leave a gap of 0.88 eV, but what it does to this partly filled shell there needn't hold in HSE06.", "The remaining notes are on the crystal's structure and ground state.", "The ground state's band edges weren't searched for again with spin–orbit coupling, so its gap with that may be too wide."]}, "run_times": {"this_property": ["HSE06 single point with band energies, 2 runs (24 atoms, 12 k-points, bands at 5 k-points, spin-polarised): 17 to 34 min each on 32 vCPUs (Intel Xeon).", "PBEsol+U single point, 2 runs (24 atoms, 4 k-points, spin-polarised): 36 s to 12 min each on 4 vCPUs (Intel Xeon).", "PBEsol+U search for the lowest filling of the orbitals (24 atoms, 4 k-points, spin-polarised, light settings): 14 min on 4 vCPUs (Intel Xeon).", "Together these used 29 vCPU-hours."]}}